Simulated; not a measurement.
{"formula": "Ag2FeBr4", "space_group": "I-42m", "property": "band gap", "method": {"name": "HSE06, without phonons or spin–orbit coupling", "program": "dft", "known_error": "In our tests on 44 magnetic insulators of 3d metals, HSE06 missed the measured gap, mostly an edge of absorption, by 0.7 eV on average, and was usually too wide."}, "notes": ["Whether the gap is direct is judged in the zone of the magnetic cell, which is twice as large as the crystal's primitive cell and folds its bands.", "Excitations within a partly filled d shell can absorb light far below this gap.", "The remaining notes are on the crystal's structure and ground state.", "r²SCAN+U+rVV10 can choose the wrong magnetic order, or give one to a crystal that really has none."], "values": {"band_gap_eV": 2.78, "gap_type": "indirect", "least_direct_gap_eV": 3.18, "sizes_of_the_largest_moments_within_atomic_spheres_μB": {"Fe": 3.56}}, "structure": {"cell": {"a": 5.832, "c": 12.115}, "sites": [["Ag", "4d", 0, 0.5, 0.25], ["Fe", "2a", 0, 0, 0], ["Br", "8i", 0.2526, 0.2526, 0.1091]], "relaxed_in": "r²SCAN+U+rVV10 (U = 2.5 eV on Fe)", "starting_structure": "a calculated one from the Alexandria database"}, "ground_state": {"method": "r²SCAN+U+rVV10", "program": "dft", "energy_above_hull_meV_per_atom": 80, "band_gap_eV": 2.06, "magnetic_order": "antiferromagnetic"}, "run_times": {"this_property": ["HSE06 single point with band energies (14 atoms, 16 k-points, bands at 3 k-points, spin-polarised): 47 s on 16 vCPUs (Intel Xeon)."]}}